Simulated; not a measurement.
{"formula": "Hf5Rh4Cu", "space_group": "P4/mmm", "property": "Bader charges", "method": {"name": "r²SCAN, with Bader's analysis of the density", "program": "our DFT code", "known_error": "In our tests on over 100 crystals, our DFT code's and VASP's mean charges of an element differed by 0.01 e in the median, and by about 0.3 e at most, in perchlorates, where our DFT code's match a calculation with all the electrons."}, "notes": ["Sites are numbered by element in the order of the structure's list, and are given only where an element's atoms differ by 0.05 e or more.", "A Bader charge is not an oxidation state: in a salt it's usually smaller, and in an alloy it also counts how the atoms share the space.", "Our own script averages the atoms' charges, and gives any maximum of the density on a bond between two like atoms of a non-metal or metalloid to those atoms.", "Electrons between the atoms, as in an electride, count as an atom's unless the density has a maximum there.", "The values leave out spin–orbit coupling."], "values": {"mean_charges_e": {"Hf": 1.55, "Rh": -1.64, "Cu": -1.23}, "charges_of_unlike_sites_e": {"Hf1": 1.62, "Hf2": 1.61, "Hf3": 1.47, "Rh1": -1.61, "Rh2": -1.67}, "mean_basin_volumes_Å3": {"Hf": 13.7, "Rh": 21.2, "Cu": 17.9}}, "structure": {"cell": {"a": 3.281, "c": 15.908}, "sites": [["Hf", "1a", 0, 0, 0], ["Hf", "2g", 0, 0, 0.2007], ["Hf", "2g", 0, 0, 0.401], ["Rh", "2h", 0.5, 0.5, 0.0991], ["Rh", "2h", 0.5, 0.5, 0.2986], ["Cu", "1d", 0.5, 0.5, 0.5]], "relaxed_in": "r²SCAN", "starting_structure": "a calculated one from the Alexandria database"}, "ground_state": {"method": "r²SCAN", "program": "our DFT code", "energy_above_hull_meV_per_atom": 58, "magnetic_order": "none"}, "run_times": {"this_property": ["Our DFT code, r²SCAN single point with Bader charges (10 atoms, 484 k-points): 55 s on 4 vCPUs (Intel Xeon)."]}}